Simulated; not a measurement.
{"formula": "NiCu6Au12", "space_group": "R-3", "property": "Bader charges", "method": {"name": "r²SCAN, with Bader's analysis of the density", "program": "our DFT code", "known_error": "In our tests on over 100 crystals, our DFT code's and VASP's mean charges of an element differed by 0.01 e in the median, and by about 0.3 e at most, in perchlorates, where our DFT code's match a calculation with all the electrons."}, "notes": ["A Bader charge is not an oxidation state: in a salt it's usually smaller, and in an alloy it also counts how the atoms share the space.", "Our own script averages the atoms' charges, and gives any maximum of the density on a bond between two like atoms of a non-metal or metalloid to those atoms.", "Electrons between the atoms, as in an electride, count as an atom's unless the density has a maximum there.", "The values leave out spin–orbit coupling."], "caution": "The crystal's structure or ground state is in some doubt; see the notes after the results.", "values": {"mean_charges_e": {"Ni": 0.37, "Cu": 0.37, "Au": -0.21}, "mean_basin_volumes_Å3": {"Ni": 11.5, "Cu": 11.4, "Au": 17.7}}, "structure": {"cell": {"a": 12.134, "c": 6.878}, "sites": [["Ni", "3a", 0, 0, 0], ["Cu", "18f", 0.0339, 0.2825, 0.3332], ["Au", "18f", 0.0093, 0.14, 0.6657], ["Au", "18f", 0.0675, 0.5597, 0.6711]], "relaxed_in": "r²SCAN", "starting_structure": "a calculated one from the Alexandria database"}, "ground_state": {"method": "r²SCAN", "program": "our DFT code", "energy_above_hull_meV_per_atom": 46, "magnetic_order": "antiferromagnetic", "kind_of_order_is_decided_in_this_method": false}, "notes_on_the_results": {"notes": ["The remaining notes are on the crystal's structure and ground state.", "The magnetic order is undecided, since the lowest states are too close to rank with confidence. Only some starts reach its moments, and DFT often gives such a metal moments that the real one lacks, so this one's may not be real."]}, "run_times": {"this_property": ["Our DFT code, r²SCAN single point with Bader charges (38 atoms, 160 k-points, spin-polarised): 34 min on 16 vCPUs (Intel Xeon)."]}}